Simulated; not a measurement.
{"formula": "Sr2Pt12Ge7", "space_group": "P-6", "property": "electric field gradients and quadrupole couplings", "method": {"name": "r²SCAN", "program": "dft", "known_error": "These runs use's own PAW data, which differ from the ground state's."}, "notes": ["The gradients are for atoms at rest. Vzz is the tensor's principal value of largest size. A coupling is the size of eQVzz/h, for the isotope's tabulated quadrupole moment Q (Stone, IAEA, INDC(NDS)-0833, 2021). A site's number counts its element's sites in the structure's order.", "Spin–orbit coupling is left out, which can move the gradients at and beside Pt. In our tests it moved some heavy elements' by next to nothing, and Bi's in Bi₂Se₃ by over half."], "caution": "Some of these results are doubtful; see the notes after them.", "structure": {"cell": {"a": 10.205, "c": 4.002}, "sites": [["Sr", "1a", 0, 0, 0], ["Sr", "1d", "1/3", "2/3", 0.5], ["Pt", "3j", 0.1129, 0.3968, 0], ["Pt", "3j", 0.396, 0.2163, 0], ["Pt", "3k", 0.0479, 0.7781, 0.5], ["Pt", "3k", 0.5237, 0.0783, 0.5], ["Ge", "1e", "2/3", "1/3", 0], ["Ge", "3j", 0.0714, 0.6184, 0], ["Ge", "3k", 0.2634, 0.0435, 0.5]], "relaxed_in": "r²SCAN", "starting_structure": "a calculated one from the Alexandria database"}, "values": {"sites": {"Sr1": {"Vzz_1e21_V_per_m2": 0.09, "asymmetry": 0.0, "isotope": "87Sr", "quadrupole_coupling_size_MHz": 0.628, "highest_NQR_line_MHz": 0.105}, "Sr2": {"Vzz_1e21_V_per_m2": -1.2, "asymmetry": 0.0, "isotope": "87Sr", "quadrupole_coupling_size_MHz": 8.86, "highest_NQR_line_MHz": 1.48}, "Pt1": {"Vzz_1e21_V_per_m2": 6.58, "asymmetry": 0.68, "Vzz_axis": "along c"}, "Pt2": {"Vzz_1e21_V_per_m2": 3.06, "asymmetry": 0.77, "Vzz_axis": "along c"}, "Pt3": {"Vzz_1e21_V_per_m2": -5.72, "asymmetry": 0.47, "Vzz_axis": "at right angles to c (towards a neighbouring Ge)"}, "Pt4": {"Vzz_1e21_V_per_m2": 4.83, "asymmetry": 0.86, "Vzz_axis": "along c"}, "Ge1": {"Vzz_1e21_V_per_m2": 15.1, "asymmetry": 0.0, "isotope": "73Ge", "quadrupole_coupling_size_MHz": 71.4, "highest_NQR_line_MHz": 11.9}, "Ge2": {"Vzz_1e21_V_per_m2": 5.28, "asymmetry": 0.33, "isotope": "73Ge", "quadrupole_coupling_size_MHz": 25.0, "highest_NQR_line_MHz": 4.13}, "Ge3": {"Vzz_1e21_V_per_m2": -3.25, "asymmetry": 0.89, "isotope": "73Ge", "quadrupole_coupling_size_MHz": 15.4, "highest_NQR_line_MHz": 2.4}}}, "ground_state": {"method": "r²SCAN", "program": "dft", "energy_above_hull_meV_per_atom": 23, "magnetic_order": "none"}, "notes_on_the_results": {"notes": ["At Pt2, a coarser mesh of k-points changes the gradient by 6%.", "At Pt4, a coarser mesh of k-points changes the gradient by 5%.", "By Löwdin's projections in the DFT code, Pt1's d orbitals hold 9.03 electrons, and dxy + dx²−y² − (dxz + dyz)/2 − dz² is −0.05, with z along the axis of Vzz; Pt3's d orbitals hold 9.03 electrons, and dxy + dx²−y² − (dxz + dyz)/2 − dz² is +0.07, with z along the axis of Vzz; Pt4's d orbitals hold 9.05 electrons, and dxy + dx²−y² − (dxz + dyz)/2 − dz² is +0.04, with z along the axis of Vzz. These counts move charge from anions to cations, so they compare only between sites with like neighbours, and to about 0.03 electron. A positive imbalance makes Vzz more positive, but uneven p orbitals, which aren't counted, often outweigh it.", "The gradient at Pt1, Pt2, Pt3 and Pt4 is what is left of large parts that cancel.", "At Sr1, Sr2, Ge1, Ge2 and Ge3, a coarser mesh of k-points may change the gradient by up to a quarter, or by 0.04 × 10²¹ V/m² where it is small.", "We haven't compared a gradient at Pt1, Pt2, Pt3 and Pt4 with measurement, so the known error doesn't cover it.", "Where the asymmetry is near 1, Vzz's sign and axis say little.", "The remaining notes are on the crystal's structure and ground state.", "Another structure of this formula, one built by analogy with a form of Sr₂Pd₁₂Ge₇, in space group P-3, lies 15 meV per atom below the crystal."]}, "run_times": {"this_property": ["r²SCAN single point with electric field gradients (21 atoms, 784 k-points): 78 s on 16 vCPUs (Intel Xeon).", "r²SCAN single point with electric field gradients on a coarser k-mesh as a check (21 atoms, 300 k-points): 2.5 min on 4 vCPUs (Intel Xeon).", "r²SCAN single point (21 atoms, 300 k-points): 54 s on 16 vCPUs (Intel Xeon).", "Together these used 45 vCPU-minutes."]}}